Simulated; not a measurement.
{"formula": "SmCuSi", "space_group": "P6_3/mmc", "property": "surface energy and work function", "of": {"face": "(1 0 -1 0)", "terminations": ["2 Sm, with CuSi at 1.20 Å beneath it as cut", "CuSi, with CuSi at 1.20 Å beneath it as cut"]}, "method": {"name": "r²SCAN on a slab", "program": "our DFT code", "known_error": "In our r²SCAN tests, work functions were 0.2 eV too low on average and up to 0.7 (37 faces of 16 crystals), and five elements' mean surface energies within 21% of measurement; compounds' are untested."}, "notes": ["The surface stress is rough: in our test on one face of a metal, it went from 0.8 to 1.9 N/m with the mesh and the thickness.", "The cut breaks 18.3 Sm–Cu (3.10 Å), 18.3 Sm–Si (3.10 Å) and 6.1 Cu–Si (2.39 Å) bonds per nm², for the two new faces together.", "The slab's two sides differ, so its energy and stress are their means, and any pair of numbers is in the order of the terminations.", "The slab is bare and stoichiometric. A learned potential (PET-OMat) chose its cut and starting positions, from which r²SCAN relaxed it, with its middle held. A reconstruction may have been missed, and no other thickness was tried.", "The remaining notes are on the crystal's structure and ground state.", "Sm is calculated as trivalent, with its 4f electrons held in the core, so their moment and levels are left out. Its PAW file is pslibrary's, regenerated with an added f projector that was set by agreement with VASP."], "caution": "The crystal's structure or ground state is in some doubt; see the notes after the results.", "structure": {"cell": {"a": 4.138, "c": 7.915}, "sites": [["Sm", "2a", 0, 0, 0], ["Cu", "2c", "1/3", "2/3", 0.25], ["Si", "2d", "1/3", "2/3", 0.75]], "relaxed_in": "r²SCAN", "starting_structure": "a measured one from the Crystallography Open Database", "slab": {"atoms": 24, "thickness_A": 14.3, "surface_cell": {"a": 4.14, "b": 7.92, "gamma": 90.0}}}, "values": {"mean_surface_energy_J_per_m2": 1.86, "work_function_eV": [2.69, 4.62], "mean_tensile_surface_stress_averaged_over_directions_N_per_m": 1.1, "outer_atoms_move_out_from_slab_middle_A": [{"Sm": -0.23}, {"Cu": -0.25, "Si": -0.2}]}, "ground_state": {"method": "r²SCAN", "program": "our DFT code", "energy_above_hull_meV_per_atom": 0, "magnetic_order_without_4f_moments": "none"}, "notes_on_the_results": {"notes": ["Relaxing forms new Cu–Si bonds of 2.46 Å in place of severed ones.", "Another cut of this face gives 1.78 J/m².", "The remaining notes are on the crystal's structure and ground state.", "Learned potentials relaxed some other structures of this formula and put them higher, and DFT didn't calculate them, so one may still be lower."]}, "run_times": {"this_property": ["The learned potential PET-OMat, first guess at the structure, which DFT may not use (6 atoms): 8 s on 4 vCPUs (AMD EPYC).", "The learned potential PET-OMat, screening and relaxations of candidate slabs, 3 runs (at most 112 atoms): from 34 s (1 face) to 2.6 min (13 faces) on 16 vCPUs, summing to 4.3 min.", "Our DFT code, r²SCAN relaxation in a fixed cell, 5 runs (cell with vacuum): from 18 s (12 atoms, 81 k-points, 6 steps) to 52 s (24 atoms, 54 k-points, 6 steps) on 16 vCPUs (AMD EPYC), summing to 3.5 min.", "Our DFT code, r²SCAN single point, 5 runs: from 21 s (12 atoms, 1,008 k-points) to 46 s (24 atoms, 98 k-points, cell with vacuum) on 16 vCPUs (AMD EPYC), summing to 3.4 min.", "Our DFT code, r²SCAN single point, 4 runs: from 16 s (6 atoms, 1,764 k-points) to 93 s (6 atoms, 2,100 k-points) on 4 vCPUs (AMD EPYC), summing to 3.9 min.", "Together these used 3.2 vCPU-hours.", "These runs were for 5 cuts of its faces together."]}}